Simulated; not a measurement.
{"formula": "MoRh5Pt6", "space_group": "Immm", "property": "orbital make-up of the electronic states", "method": {"name": "r²SCAN, with Löwdin's projections of the states", "program": "our DFT code", "known_error": "In our tests on 61 crystals, our DFT code and VASP agreed within 0.05 eV on a centre and 1 point on a share nine times in ten, but another choice of orbitals often changes a share by 10 to 60% of itself, and typically moves a centre by 0.1 eV, or by 0.3 for an early metal's d and 0.7 for a metal's p."}, "notes": ["Our DFT code projects the states on free atoms' orbitals, made orthogonal by Löwdin's method, and our own script averages over energy, so counts and shares are approximate.", "A shell's centre is the mean energy of the middle 80% of its filled states, over all its element's atoms, and its marks are the means around their 10% and 90% points. Its count includes its share of the bonds, so a formally empty shell has one too.", "Energies are from the Fermi level, and states are counted down to −12 eV, or −17 for Mo 4d. A shell may have gaps between its marks, so its centre is a mean and needn't be a level. Weight in a distant band can pull a mark far out, and the centre too.", "Densities of states are of both spins, and are converged to about 5%, except beside narrow peaks and in dips. Those at the Fermi level are averaged over about 0.1 eV, so beside a steep edge they take in its tail.", "The rest of the states lies in shells that aren't named, such as most elements' outer s, or in no orbital, as between the atoms. Most metals' empty p shells aren't projected on, so their neighbours' counts and shares take in part of that weight.", "These states are calculated without spin–orbit coupling, which would split Pt 5d."], "values": {"filled_shells": {"Mo 4d": {"electrons_per_atom": 5.0, "centre_eV": -3.57, "lower_mark_eV": -6.4, "upper_mark_eV": -0.7}, "Rh 4d": {"electrons_per_atom": 8.2, "centre_eV": -2.74, "lower_mark_eV": -5.7, "upper_mark_eV": -0.5}, "Pt 5d": {"electrons_per_atom": 8.8, "centre_eV": -3.99, "lower_mark_eV": -6.2, "upper_mark_eV": -1.2}}, "states_at_the_fermi_level_per_eV_per_atom": 1.18, "mean_states_per_eV_per_atom_in_ranges_from_the_fermi_level": {"−1.5 to 0 eV": 1.17, "−0.3 to 0 eV": 1.22, "0 to 0.3 eV": 1.24, "0 to 1.5 eV": 0.89}, "shares_at_the_fermi_level_percent": {"Rh 4d": 51, "Pt 5d": 40, "Mo 4d": 4, "the rest": 5}, "states_at_the_fermi_level_per_eV_per_atom_of_its_element": {"Mo 4d": 0.61, "Rh 4d": 1.44, "Pt 5d": 0.96}}, "structure": {"cell": {"a": 3.865, "b": 7.803, "c": 11.62}, "sites": [["Mo", "2a", 0, 0, 0], ["Rh", "2d", 0.5, 0, 0.5], ["Rh", "4i", 0, 0, 0.3386], ["Rh", "4j", 0.5, 0, 0.161], ["Pt", "4h", 0, 0.2544, 0.5], ["Pt", "8l", 0, 0.2478, 0.167]], "relaxed_in": "r²SCAN", "starting_structure": "a calculated one from the Alexandria database"}, "ground_state": {"method": "r²SCAN", "program": "our DFT code", "energy_above_hull_meV_per_atom": 35, "magnetic_order": "none"}, "notes_on_the_results": {"notes": ["Within 1.5 eV of the Fermi level the density of states, per eV and atom and averaged over about 0.1 eV, is highest (1.26) at +0.25 eV. Within 1.5 eV of the Fermi level it is lowest (0.46) at the upper end of that range."]}, "run_times": {"this_property": ["Our DFT code, r²SCAN single point with density of states (12 atoms, 10×10×10 k-mesh, 19×19×19 k-mesh for the density of states): 2.1 min on 16 vCPUs (Intel Xeon)."]}}